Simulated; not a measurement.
{"material": "amorphous Ta₂Ti₂O₉ on monolayer MoS₂", "family": "amorphous insulators on monolayer channels", "design": {"channel": "MoS2", "host": "Ta", "guest": "Ti", "share": 0.5, "nitrogen": 0}, "what": "one periodic stack of amorphous Ta₂Ti₂O₉ and monolayer MoS₂, with two interfaces", "formula": "Mo12Ta18Ti18H8O85S24", "method": "A stack is periodic, with one perfect trigonal prismatic sheet of 12 formula units between the two faces of a film of the insulator. The film was melted and quenched alone by the learned potential PET-MAD, with every mass set to 25 u, and four hydrogens on each face, which extra anions balance (two H₂O in an oxide). Restraints kept it within 21 Å, the anions apart, and each hydrogen on an anion near its face. That potential, with D3's dispersion, laid the sheet on the film and set the stack's height. Then r²SCAN+rVV10 relaxed its atoms for up to about eight steps at Γ, and r²SCAN at one other k-point lined up the sheet and the film's middle by the potentials at their atoms. The insulator's edges are medians over 6 cells of the glass alone, which PET-MAD quenched and r²SCAN relaxed. They are from PBE0 with 1/ε∞ of exact exchange, in one snapshot of PET-MAD's zero-point and 300 K vibrations. The sheet is cut from the 2H crystal, as r²SCAN+rVV10 relaxes that. Its edges are the free sheet's in HSE06, each moved as spin–orbit coupling moves r²SCAN's. The code is our DFT code, but for the crystal, the spin–orbit shifts and the glass's ε∞, which are VASP's.", "check_against_measurements": {"summary": "This method failed its check, against 20 barriers for holes by photoemission on MoS₂ and WS₂ of one or more layers. A change of insulator was 1.31 eV off (root mean square), where 0.5 was allowed and predicting no change gives 1.28. The values were 1.0 eV off, and the worst, one each of TiO₂ and ZnO, 2.5 eV. Three changes of channel on silica were 0.95 eV off, against 0.57. Six conduction edges by internal photoemission were from 0.4 eV too low to 1.4 eV too high. These figures are from before hydrogen was tethered to the anions in the melt. The channel's gap, which the barrier for electrons subtracts, is unchecked, as are the density, the permittivity and the bonds.", "properties": {}}, "caveats": ["The barriers rest on the dipoles of the film's faces, which the potential and the assumed amount of hydrogen set, and the standard errors leave that out. The potential feels no long-range field, and nothing keeps a film unpolarised. So a stack's barriers are for the film's middle, between faces whose own can differ by 2 eV. An insulator that is grown on a sheet may meet it quite differently, and its screening of the sheet's gap isn't included.", "A stack has a gap if r²SCAN gives it over 0.3 eV at its one k-point. The others are averaged in, and the mean is unsound if they are the majority.", "By our own rule, a cell is partly crystallised if its cations' strongest Bragg peak is over half a perfect crystal's. Glassy ones have 0.15 to 0.4 of it, and some lie between.", "The hybrid's gaps of these glasses can miss those of real films by about 2 eV either way. Silica's is 9.9 eV against a measured 8.9 (Afanas'ev and Stesmans, 2000).", "The quick quench leaves defects in some films, such as molecules of water, or silicon with under four anions."], "against_photoemission": "This very pair wasn't compared. In the check's TiO₂ on monolayer MoS₂, the barrier for holes is within 0.1 eV of one group's measured value. In the check's TiO₂ on multilayer MoS₂, the barrier for holes is 2.49 eV above one group's measured value. Those two groups' measurements conflict by about 2.5 eV, once the calculated change with thickness is allowed for. This design may miss by another amount.", "this_stack": {"electron_barrier_ev": 0.691, "hole_barrier_ev": 2.373, "r2scan_gap_at_one_k_point_ev": 1.787}, "mean_of_all_stacks": {"electron_barrier_ev": 0.649, "hole_barrier_ev": 2.414, "percent_with_a_gap": 100.0}, "partly_crystallised": false, "strongest_bragg_peak_of_the_cations": 0.262, "closest_pair_across_without_hydrogen": {"atoms": "S–O", "angstrom": 2.91}, "hydrogens_on_no_anion": 0, "oxygens_with_two_or_more_hydrogens": 2, "quench_ps": 14.7, "structure_from_learned_potential": {"lattice_angstrom": [[11.0, 0.0, 0.0], [-5.5, 9.526, 0.0], [0.0, 0.0, 27.209]], "sites_fractional": [["Mo", 0.177, 0.6842, 0.0665], ["S", 0.8439, 0.3518, 0.0093], ["S", 0.8431, 0.3504, 0.1236], ["Mo", 0.344, 0.0179, 0.0661], ["S", 0.0094, 0.6864, 0.0109], ["S", 0.0096, 0.6839, 0.1242], ["Mo", 0.1764, 0.1849, 0.0666], ["S", 0.843, 0.8508, 0.0096], ["S", 0.8411, 0.851, 0.1239], ["Mo", 0.343, 0.5176, 0.0662], ["S", 0.01, 0.1844, 0.0094], ["S", 0.0096, 0.1846, 0.1236], ["Mo", 0.511, 0.8508, 0.0655], ["S", 0.1759, 0.5175, 0.0091], ["S", 0.1769, 0.5177, 0.1236], ["Mo", 0.5093, 0.351, 0.0663], ["S", 0.1756, 0.0174, 0.0097], ["S", 0.1778, 0.019, 0.1238], ["Mo", 0.6754, 0.684, 0.0664], ["S", 0.3426, 0.3505, 0.0092], ["S", 0.3432, 0.3518, 0.1235], ["Mo", 0.8431, 0.0179, 0.0664], ["S", 0.5098, 0.6834, 0.0088], ["S", 0.5093, 0.6848, 0.1232], ["Mo", 0.677, 0.1845, 0.0662], ["S", 0.3429, 0.8508, 0.0087], ["S", 0.3466, 0.8519, 0.1224], ["Mo", 0.8423, 0.5172, 0.0668], ["S", 0.5104, 0.1851, 0.0091], ["S", 0.5104, 0.1849, 0.1233], ["Mo", 0.009, 0.8514, 0.0674], ["S", 0.6763, 0.5177, 0.0094], ["S", 0.6751, 0.5177, 0.1237], ["Mo", 0.01, 0.3509, 0.0664], ["S", 0.6779, 0.0189, 0.0089], ["S", 0.676, 0.0175, 0.1231], ["O", 0.5358, 0.1181, 0.7521], ["O", 0.3569, 0.3327, 0.5996], ["O", 0.1553, 0.847, 0.3727], ["Ti", 0.8524, 0.4308, 0.4815], ["O", 0.1165, 0.1465, 0.6368], ["Ta", 0.0805, 0.8265, 0.7584], ["O", 0.3697, 0.7054, 0.7345], ["Ta", 0.6897, 0.3245, 0.3682], ["O", 0.7587, 0.9603, 0.4385], ["O", 0.1632, 0.797, 0.6406], ["O", 0.6857, 0.7, 0.275], ["Ta", 0.012, 0.7783, 0.4178], ["O", 0.22, 0.1081, 0.3419], ["O", 0.1693, 0.0347, 0.7936], ["O", 0.3667, 0.9507, 0.3056], ["Ti", 0.0304, 0.016, 0.3483], ["Ti", 0.9706, 0.0377, 0.6949], ["Ta", 0.6031, 0.5102, 0.8201], ["Ti", 0.8193, 0.6821, 0.3088], ["Ta", 0.96, 0.7019, 0.868], ["O", 0.9185, 0.9094, 0.6332], ["O", 0.5895, 0.5757, 0.5984], ["Ti", 0.6578, 0.4663, 0.6135], ["Ti", 0.3297, 0.0245, 0.3581], ["O", 0.9967, 0.9465, 0.4097], ["Ti", 0.3565, 0.9381, 0.477], ["Ti", 0.5347, 0.8802, 0.5593], ["O", 0.7536, 0.2301, 0.4991], ["O", 0.2355, 0.5051, 0.4572], ["O", 0.4515, 0.5616, 0.3321], ["O", 0.4784, 0.9408, 0.6754], ["Ta", 0.312, 0.2566, 0.6676], ["O", 0.7539, 0.5758, 0.8641], ["O", 0.433, 0.1163, 0.4994], ["O", 0.1277, 0.2022, 0.8436], ["O", 0.894, 0.5947, 0.2721], ["O", 0.9776, 0.6817, 0.7148], ["O", 0.4308, 0.7511, 0.2583], ["O", 0.9207, 0.1009, 0.3472], ["O", 0.3734, 0.3819, 0.4005], ["O", 0.4052, 0.9488, 0.5763], ["O", 0.6202, 0.9275, 0.7728], ["O", 0.8404, 0.5895, 0.6333], ["O", 0.0108, 0.8221, 0.573], ["Ta", 0.0039, 0.0061, 0.8366], ["O", 0.8588, 0.6783, 0.3756], ["Ta", 0.4555, 0.9144, 0.7427], ["O", 0.6231, 0.6662, 0.7866], ["O", 0.0888, 0.7221, 0.8173], ["O", 0.5833, 0.3156, 0.5709], ["O", 0.9947, 0.357, 0.2574], ["Ta", 0.9643, 0.4822, 0.2974], ["O", 0.3806, 0.8374, 0.8245], ["O", 0.717, 0.3919, 0.4329], ["O", 0.3413, 0.106, 0.6496], ["O", 0.3972, 0.26, 0.7364], ["O", 0.5514, 0.3672, 0.668], ["O", 0.7892, 0.8698, 0.7087], ["O", 0.6296, 0.8723, 0.3427], ["O", 0.8899, 0.3281, 0.6046], ["Ta", 0.2569, 0.2476, 0.7868], ["O", 0.7653, 0.3293, 0.7004], ["Ti", 0.4577, 0.3928, 0.3381], ["Ta", 0.9175, 0.3313, 0.6725], ["O", 0.3964, 0.3273, 0.2767], ["O", 0.9172, 0.8124, 0.7971], ["O", 0.9414, 0.0445, 0.7675], ["O", 0.1501, 0.6657, 0.5388], ["O", 0.3952, 0.9777, 0.4143], ["Ti", 0.2705, 0.5228, 0.7232], ["O", 0.9861, 0.6061, 0.4535], ["Ti", 0.5462, 0.7217, 0.3004], ["Ta", 0.3917, 0.4855, 0.4563], ["O", 0.388, 0.5577, 0.5292], ["Ti", 0.0398, 0.0271, 0.5816], ["O", 0.8482, 0.5309, 0.5325], ["Ti", 0.5885, 0.2896, 0.7271], ["Ti", 0.7499, 0.0266, 0.3761], ["O", 0.7431, 0.3147, 0.293], ["O", 0.196, 0.4717, 0.5901], ["Ti", 0.2918, 0.7861, 0.2719], ["O", 0.0887, 0.4639, 0.7012], ["O", 0.6639, 0.4289, 0.7743], ["Ta", 0.395, 0.5435, 0.5991], ["O", 0.0248, 0.8929, 0.8874], ["Ti", 0.3434, 0.9433, 0.6356], ["O", 0.574, 0.6472, 0.4472], ["O", 0.2121, 0.083, 0.5563], ["O", 0.6733, 0.8254, 0.5343], ["O", 0.0672, 0.9339, 0.7025], ["O", 0.488, 0.2224, 0.3605], ["O", 0.2133, 0.8096, 0.217], ["Ti", 0.0158, 0.7107, 0.5226], ["Ta", 0.9826, 0.7727, 0.6486], ["O", 0.1647, 0.2148, 0.7202], ["O", 0.9559, 0.1067, 0.5453], ["Ta", 0.8504, 0.2041, 0.5492], ["O", 0.2727, 0.4316, 0.7785], ["Ti", 0.1821, 0.5234, 0.526], ["O", 0.8814, 0.7699, 0.4811], ["O", 0.4574, 0.8534, 0.4981], ["O", 0.2698, 0.8854, 0.7443], ["O", 0.8935, 0.1584, 0.683], ["O", 0.8121, 0.9414, 0.845], ["O", 0.1525, 0.6256, 0.3017], ["O", 0.158, 0.8579, 0.4774], ["O", 0.0012, 0.3865, 0.5123], ["O", 0.6503, 0.4736, 0.3359], ["Ta", 0.7517, 0.869, 0.775], ["O", 0.4573, 0.7365, 0.6063], ["Ta", 0.7312, 0.8048, 0.4745], ["O", 0.3872, 0.3414, 0.4966], ["O", 0.4258, 0.3424, 0.8285], ["O", 0.0085, 0.6213, 0.9125], ["O", 0.4783, 0.5775, 0.8707], ["O", 0.3508, 0.4684, 0.6731], ["O", 0.9075, 0.4353, 0.3613], ["O", 0.9511, 0.8701, 0.3055], ["O", 0.6955, 0.1564, 0.3784], ["Ta", 0.3999, 0.227, 0.5429], ["O", 0.6893, 0.05, 0.5759], ["H", 0.1703, 0.8667, 0.2143], ["H", 0.2977, 0.2697, 0.2703], ["H", 0.921, 0.2611, 0.2543], ["H", 0.682, 0.3189, 0.2686], ["H", 0.3801, 0.5056, 0.8703], ["H", 0.417, 0.9075, 0.85], ["H", 0.2775, 0.7918, 0.8262], ["H", 0.4817, 0.6628, 0.8597]]}, "structure_after_r2scan": {"lattice_angstrom": [[11.0, 0.0, 0.0], [-5.5, 9.526, 0.0], [0.0, 0.0, 27.209]], "sites_fractional": [["Mo", 0.1951, 0.6733, 0.0848], ["S", 0.8619, 0.3398, 0.0272], ["S", 0.8609, 0.3399, 0.142], ["Mo", 0.3619, 0.0067, 0.0847], ["S", 0.0287, 0.6735, 0.0276], ["S", 0.0268, 0.6715, 0.1417], ["Mo", 0.1952, 0.1735, 0.0847], ["S", 0.8622, 0.8399, 0.0273], ["S", 0.8616, 0.8397, 0.1422], ["Mo", 0.3617, 0.5067, 0.0848], ["S", 0.0286, 0.1737, 0.0275], ["S", 0.0284, 0.1735, 0.1422], ["Mo", 0.5291, 0.8399, 0.0842], ["S", 0.1949, 0.5066, 0.0275], ["S", 0.1952, 0.5071, 0.1424], ["Mo", 0.5284, 0.3402, 0.0847], ["S", 0.1949, 0.0065, 0.0274], ["S", 0.1954, 0.0071, 0.1421], ["Mo", 0.6952, 0.6731, 0.0846], ["S", 0.3616, 0.3401, 0.0273], ["S", 0.3619, 0.3402, 0.1422], ["Mo", 0.862, 0.0066, 0.0847], ["S", 0.5284, 0.6725, 0.0271], ["S", 0.529, 0.6736, 0.142], ["Mo", 0.6951, 0.1732, 0.0846], ["S", 0.3615, 0.8398, 0.027], ["S", 0.3638, 0.8403, 0.1412], ["Mo", 0.8612, 0.5063, 0.0843], ["S", 0.5284, 0.1735, 0.0273], ["S", 0.5287, 0.1736, 0.1421], ["Mo", 0.0284, 0.8397, 0.0849], ["S", 0.6949, 0.5066, 0.027], ["S", 0.6951, 0.5066, 0.1421], ["Mo", 0.0284, 0.3403, 0.0849], ["S", 0.6959, 0.007, 0.0271], ["S", 0.6948, 0.0062, 0.142], ["O", 0.5188, 0.1128, 0.7479], ["O", 0.3492, 0.3355, 0.5939], ["O", 0.1569, 0.8525, 0.366], ["Ti", 0.8525, 0.4366, 0.4722], ["O", 0.1072, 0.147, 0.6302], ["Ta", 0.0652, 0.8319, 0.7552], ["O", 0.3426, 0.7012, 0.726], ["Ta", 0.6918, 0.3276, 0.3604], ["O", 0.7585, 0.9627, 0.4313], ["O", 0.151, 0.7969, 0.6364], ["O", 0.6906, 0.6987, 0.2656], ["Ta", 0.014, 0.787, 0.4112], ["O", 0.2236, 0.1095, 0.3317], ["O", 0.1479, 0.0381, 0.7886], ["O", 0.3895, 0.9562, 0.3071], ["Ti", 0.0348, 0.0213, 0.3409], ["Ti", 0.9573, 0.0379, 0.688], ["Ta", 0.5933, 0.5076, 0.816], ["Ti", 0.8214, 0.6832, 0.303], ["Ta", 0.9483, 0.7165, 0.8667], ["O", 0.909, 0.9108, 0.6262], ["O", 0.5824, 0.58, 0.5952], ["Ti", 0.6445, 0.4666, 0.6123], ["Ti", 0.3354, 0.032, 0.3536], ["O", 0.0061, 0.9589, 0.4035], ["Ti", 0.3527, 0.9435, 0.4741], ["Ti", 0.5308, 0.882, 0.5529], ["O", 0.7526, 0.2342, 0.4893], ["O", 0.2357, 0.5098, 0.4501], ["O", 0.4619, 0.573, 0.3252], ["O", 0.4644, 0.9423, 0.6694], ["Ta", 0.2983, 0.2569, 0.6621], ["O", 0.7464, 0.5791, 0.8594], ["O", 0.4358, 0.1216, 0.4974], ["O", 0.1048, 0.2098, 0.835], ["O", 0.9129, 0.606, 0.2699], ["O", 0.9609, 0.6874, 0.7113], ["O", 0.4336, 0.7572, 0.2516], ["O", 0.9264, 0.1086, 0.3415], ["O", 0.3749, 0.3876, 0.3935], ["O", 0.3947, 0.9456, 0.5703], ["O", 0.5975, 0.9121, 0.7637], ["O", 0.8316, 0.5899, 0.628], ["O", 0.0058, 0.8249, 0.5674], ["Ta", 0.9801, 0.0132, 0.83], ["O", 0.8559, 0.6878, 0.371], ["Ta", 0.4357, 0.9097, 0.7364], ["O", 0.6097, 0.6556, 0.7791], ["O", 0.0773, 0.7355, 0.816], ["O", 0.5788, 0.3208, 0.5684], ["O", 0.0141, 0.3715, 0.2539], ["Ta", 0.9781, 0.4886, 0.2956], ["O", 0.3701, 0.8491, 0.8186], ["O", 0.7157, 0.3978, 0.425], ["O", 0.3325, 0.1088, 0.643], ["O", 0.3774, 0.2538, 0.7316], ["O", 0.5322, 0.3704, 0.6657], ["O", 0.7765, 0.8637, 0.7011], ["O", 0.6413, 0.8771, 0.3335], ["O", 0.881, 0.3299, 0.5958], ["Ta", 0.2401, 0.2533, 0.7813], ["O", 0.7374, 0.3191, 0.69], ["Ti", 0.4632, 0.4042, 0.3314], ["Ta", 0.895, 0.3257, 0.664], ["O", 0.3937, 0.3298, 0.2719], ["O", 0.8985, 0.8159, 0.7926], ["O", 0.9202, 0.0427, 0.7595], ["O", 0.1491, 0.6713, 0.5312], ["O", 0.3935, 0.989, 0.412], ["Ti", 0.2471, 0.5187, 0.7151], ["O", 0.988, 0.6137, 0.4463], ["Ti", 0.5556, 0.7288, 0.2906], ["Ta", 0.3909, 0.4879, 0.4498], ["O", 0.3861, 0.5592, 0.5233], ["Ti", 0.0321, 0.0271, 0.5742], ["O", 0.8474, 0.5346, 0.5238], ["Ti", 0.5692, 0.2837, 0.7232], ["Ti", 0.7543, 0.0313, 0.3686], ["O", 0.7566, 0.3215, 0.2872], ["O", 0.1893, 0.4761, 0.5827], ["Ti", 0.298, 0.7899, 0.2734], ["O", 0.0644, 0.4578, 0.6934], ["O", 0.6497, 0.4162, 0.7719], ["Ta", 0.3878, 0.5467, 0.5932], ["O", 0.0025, 0.9078, 0.8822], ["Ti", 0.3313, 0.944, 0.6288], ["O", 0.5729, 0.6497, 0.4412], ["O", 0.2063, 0.0874, 0.5496], ["O", 0.6702, 0.8289, 0.528], ["O", 0.0562, 0.9375, 0.6971], ["O", 0.4906, 0.2307, 0.3538], ["O", 0.1975, 0.8198, 0.2273], ["Ti", 0.0119, 0.7146, 0.5162], ["Ta", 0.9715, 0.7747, 0.6438], ["O", 0.1484, 0.217, 0.714], ["O", 0.9481, 0.1065, 0.5377], ["Ta", 0.8455, 0.2073, 0.5403], ["O", 0.255, 0.4349, 0.7711], ["Ti", 0.1798, 0.5277, 0.5182], ["O", 0.8811, 0.7761, 0.4748], ["O", 0.4514, 0.8539, 0.4922], ["O", 0.2519, 0.886, 0.7396], ["O", 0.8774, 0.1544, 0.6735], ["O", 0.7863, 0.9421, 0.8366], ["O", 0.1667, 0.6306, 0.3051], ["O", 0.1548, 0.8653, 0.4721], ["O", 0.9994, 0.3891, 0.5048], ["O", 0.6576, 0.4792, 0.3282], ["Ta", 0.7341, 0.8601, 0.7669], ["O", 0.451, 0.7395, 0.6005], ["Ta", 0.7293, 0.8086, 0.4683], ["O", 0.3872, 0.3435, 0.4901], ["O", 0.4082, 0.349, 0.8227], ["O", 0.0005, 0.6555, 0.916], ["O", 0.4977, 0.5779, 0.8755], ["O", 0.3346, 0.4675, 0.6665], ["O", 0.9116, 0.438, 0.3583], ["O", 0.9507, 0.8736, 0.2993], ["O", 0.6955, 0.1583, 0.3715], ["Ta", 0.3961, 0.2321, 0.5386], ["O", 0.6816, 0.0557, 0.5676], ["H", 0.1105, 0.8171, 0.2355], ["H", 0.3132, 0.2359, 0.2721], ["H", 0.9472, 0.2743, 0.2474], ["H", 0.6996, 0.3264, 0.2612], ["H", 0.397, 0.5381, 0.8728], ["H", 0.414, 0.9224, 0.8428], ["H", 0.2679, 0.806, 0.823], ["H", 0.5392, 0.6754, 0.8851]]}, "definitions": "The barrier for holes is the channel's valence edge less the insulator's, and that for electrons is the insulator's conduction edge less the channel's. By our own rule, the glass's valence edge passes over one filled level for every 20 anions, which in oxides usually puts it 0.2 to 0.7 eV under the highest, and with nitrogen can put it further. Its conduction edge passes over up to as many empty levels that are spread over fewer than ten atoms.", "run_times": ["r²SCAN and HSE06 on the channel in our DFT code, 2 runs (3 to 12 atoms): 8 to 30 s each on 16 vCPUs (AMD EPYC, Intel Xeon).", "melt, quench and vibrations of the glass with PET-MAD, 6 runs (104 atoms): 1,567 to 2,513 s each on 4 vCPUs (AMD EPYC).", "r²SCAN relaxation of the glass in our DFT code, 6 runs (104 atoms): 155 to 322 s each on 16 vCPUs (AMD EPYC, Intel Xeon).", "levels of the glass in our DFT code, once with HSE06 and twice with dielectric-dependent PBE0, 6 runs (104 atoms): 269 to 443 s each on 16 vCPUs (AMD EPYC, Intel Xeon).", "melt and quench of the film with PET-MAD, 16 runs (129 atoms): 1,943 to 2,705 s each on 4 vCPUs (AMD EPYC).", "relaxation of the sheet on the film with PET-MAD and D3, 16 runs (165 atoms): 451 to 727 s each on 4 vCPUs (AMD EPYC).", "r²SCAN+rVV10 relaxation of the stack in our DFT code, 16 runs (165 atoms): 68 to 344 s each on 16 vCPUs (AMD EPYC, Intel Xeon)."]}